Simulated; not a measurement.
{"formula": "CaZn2AlSi", "space_group": "Imm2", "property": "relaxed structure and formation energy", "method": {"name": "r²SCAN", "program": "dft", "known_error": "On alloys and other crystals with few anions or none in our tests, it missed measured formation enthalpies by 0.05 eV per atom and volumes by 1.5% on average. Its competing phases and elements may have used one too. Put on one zero, their energies agreed within 0.13 meV per atom in nine of ten, but about one magnetic run in fifty ended in another state."}, "notes": ["A learned potential took the relaxation's first steps, and DFT finished it. No distortion of lower symmetry was looked for, except any that an order of spins or orbitals brings, so the crystal may be unstable against one.", "The hull is built from a list of measured and predicted phases of these elements, in the same method. Most of those were relaxed by a learned potential and then loosely by DFT, which in a few left the potential's cell as it was.", "The states at the Fermi level are averaged over about 0.1 eV.", "A label such as Zn1 counts that element's sites, in the structure's order.", "The formation energy is relative to fcc Ca, hcp Zn, fcc Al and diamond Si.", "Our list of phases has no other structure of this formula, so none was compared."], "values": {"formation_energy_eV_per_atom": -0.373, "energy_above_hull_meV_per_atom": 0, "cohesive_energy_eV_per_atom": 3.03, "band_gap_eV": 0.0, "states_at_fermi_level_per_eV_per_atom": 0.2, "unenhanced_sommerfeld_coefficient_mJ_per_K2_per_mol_of_atoms": 0.46, "density_g_per_cm3": 4.12, "volume_Å3_per_atom": 18.23, "magnetic_order": "none", "dimensions_of_bonding": 3, "is_polar": true, "nearest_neighbours_Å": {"Zn–Si": 2.41, "Zn–Zn": 2.54, "Zn–Al": 2.55, "Ca–Si": 3.12}, "neighbours": {"Ca": "4 Si at 3.12 Å, 8 Zn (4 at 3.14, 2 at 3.37 and 2 at 3.45 Å) and 4 Al at 3.41 Å", "Zn1": "1 Si at 2.41 Å, 2 Zn at 2.54 Å, 2 Al at 2.55 Å and 4 Ca at 3.14 Å", "Zn2": "2 Zn at 2.54 Å, 2 Si at 2.56 Å, 4 Al at 2.89 Å and 4 Ca (2 at 3.37 and 2 at 3.45 Å) [distorted cuboctahedron]", "Al": "6 Zn (2 at 2.55 and 4 at 2.89 Å), 2 Si at 2.55 Å and 4 Ca at 3.41 Å [distorted cuboctahedron]", "Si": "3 Zn (1 at 2.41 and 2 at 2.56 Å), 2 Al at 2.55 Å and 4 Ca at 3.12 Å"}, "lowest_mixture_of_other_formulas": [{"formula": "CaAl2Si2", "space_group": "P-3m1", "share_of_atoms": 0.296, "formation_energy_eV_per_atom": -0.356, "structure_is_from": "the Materials Project"}, {"formula": "Ca4Zn51", "space_group": "R-3", "share_of_atoms": 0.256, "formation_energy_eV_per_atom": -0.196, "structure_is_from": "the Materials Project"}, {"formula": "CaZnSi", "space_group": "P6_3/mmc", "share_of_atoms": 0.244, "formation_energy_eV_per_atom": -0.53, "structure_is_from": "the Materials Project"}, {"formula": "CaZn2Al2", "space_group": "I4/mmm", "share_of_atoms": 0.203, "formation_energy_eV_per_atom": -0.338, "structure_is_from": "the Materials Project"}], "energy_above_that_mixture_meV_per_atom": -20}, "structure": {"cell": {"a": 4.057, "b": 4.118, "c": 10.911}, "sites": [["Ca", "2a", 0, 0, 0], ["Zn", "2a", 0, 0, 0.3864], ["Zn", "2b", 0, 0.5, 0.7466], ["Al", "2b", 0, 0.5, 0.2489], ["Si", "2a", 0, 0, 0.6069]], "relaxed_in": "r²SCAN", "before_relaxation": {"source": "a calculated one from the Alexandria database", "space_group": "Imm2", "cell": {"a": 4.082, "b": 4.161, "c": 10.988}, "sites": [["Ca", "2a", 0, 0, 0], ["Zn", "2a", 0, 0, 0.3857], ["Zn", "2b", 0, 0.5, 0.7441], ["Al", "2b", 0, 0.5, 0.2478], ["Si", "2a", 0, 0, 0.6055]]}}, "notes_on_the_results": {"notes": ["The relaxed crystal is itself among the listed phases, one from Alexandria.", "No lower state came from starting with parallel spins."]}, "run_times": {"relaxation_and_ground_state": ["The learned potential PET-MAD, first guess at the structure, which DFT may not use (5 atoms): 12 s on 4 vCPUs (AMD EPYC).", "r²SCAN single point, 5 runs (5 atoms): from 7 s (432 k-points, light settings) to 17 s (972 k-points) on 4 vCPUs (AMD EPYC), summing to 60 s.", "r²SCAN relaxation (5 atoms, 400 k-points, 7 steps): 16 s on 4 vCPUs (AMD EPYC).", "r²SCAN relaxation (5 atoms, 972 k-points, 5 steps): 12 s on 16 vCPUs (AMD EPYC).", "r²SCAN single point with band energies (5 atoms, 480 k-points, bands at 363 k-points): 23 s on 4 vCPUs (AMD EPYC).", "Together these used 11 vCPU-minutes."]}}